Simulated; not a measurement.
{"formula": "BiSnSbO6", "space_group": "P-31c", "property": "point defect", "of": {"defect": "interstitial H"}, "method": {"name": "HSE06 supercell at one k-point, with the atoms held where r²SCAN left them after a search in PBEsol, and corrected for its size", "program": "VASP 6.6.1, with our DFT code for the band gap and the permittivities, and pydefect 0.10.1 for the correction"}, "notes": ["Charges from +1 to −1 were calculated, in a supercell of 72 atoms whose images lie 9.9 Å apart. There, at one mean-value k-point, away from Γ, VASP relaxed ten defect structures with PBEsol, and then, with r²SCAN, the best at each charge that the defect held. A relaxation stops, often at its first step in the second functional, once it is predicted to gain under 4 meV more in the first or 8 meV in the second, and that gain is counted. One that runs out of steps may have up to 50 meV left. The size correction (after Kumagai and Oba) uses a static permittivity of 23 to 24 by axis.", "Only its likeliest places were calculated, so a lower one may have been missed. Only the nearest neighbours are listed, so longer bonds may be left out.", "In such a compound of Bi, HSE06's gap may be too wide as well as too narrow, and the levels' depths err with it.", "The remaining notes are on the crystal's structure and ground state.", "With spin–orbit coupling a gap in r²SCAN is usually too narrow, so it needn't be nearer the real one than the gap without."], "caution": "Some of these results are doubtful; see the notes after them.", "values": {"host_band_gap_eV": 3.44, "stable_charges": null, "transition_levels": [{"charges": "+1/-1", "above_valence_band_eV": null, "below_conduction_band_eV": null}]}, "structure": {"cell": {"a": 5.359, "c": 9.925}, "sites": [["Bi", "2b", 0, 0, 0], ["Sn", "2c", "1/3", "2/3", 0.25], ["Sb", "2d", "2/3", "1/3", 0.25], ["O", "12i", 0.0104, 0.3699, 0.6395]], "relaxed_in": "r²SCAN", "starting_structure": "a calculated one from the Alexandria database"}, "ground_state": {"method": "r²SCAN", "program": "our DFT code", "energy_above_hull_meV_per_atom": 29, "magnetic_order": "none"}, "notes_on_the_results": {"notes": ["VASP then ran HSE06 on four of the defect's structures and on the perfect cell, with the atoms held. Those are the states that were stable in r²SCAN or might become so, and the hybrid hasn't tested any other charge. The valence-band top is the perfect cell's highest level, moved by r²SCAN's step from its k-point to the true top, and the gap of 3.4 eV is HSE06's by our DFT code. These values leave out spin–orbit coupling, which narrows the ground state's gap by 0.38 eV.", "As the Fermi level rises through the gap, the defect's charge seems to go from +1 to −1. (+1/−1) isn't settled: at a charge of 0, the study in r²SCAN, with self-interaction taken out, traps its electron, and the hybrid binds it less than that study does, and by under 0.6 eV if at all, on a structure from that study. Whatever that state's energy, the charges +1 and −1 cross 3.05 eV above the valence-band top and 0.39 eV below the conduction-band bottom, so the donor level is at least that deep. The charge of −1 may not be stable at all, since the state at a charge of 0 may lie lower.", "Counting from the valence-band top, the study from r²SCAN's energies, in the same gap, has (+1/0) at 2.95 eV; (0/−1) at 3.08 eV. That study's energy at a charge of 0 isn't plain r²SCAN's, whose self-interaction tends to spread a carrier. The trapped electron's energy is taken from its orbital, as calculated in the same structure without that carrier. Not all of that study's levels are settled.", "At a charge of +1, it has 1 O at 1.04 Å. At a charge of −1, it has 1 O at 1.01 Å, and one O atom has moved 0.7 Å towards it.", "With self-interaction taken out, the study in r²SCAN traps an electron 0.49 eV from the conduction-band bottom, at a charge of 0. Methods can differ by half an eV or more on such a carrier, even on one structure.", "In r²SCAN the lowest state at a charge of −1 came from the proton's own structure, and lies 1.02 eV below the best from the other starting structures. From +1 to that state the H stays bonded to O, and one Sb–O bond lengthens from 2.12 to 2.67 Å.", "These further numbers aren't settled. A state at a charge of 0 isn't counted, since a carrier is bound less than in r²SCAN with its self-interaction taken out. If it is counted, then by HSE06's own states, at +1, 0 and −1, (+1/0) lies 0.03 eV inside the conduction band.", "The remaining notes are on the crystal's structure and ground state.", "Without spin–orbit coupling, a wide gap in r²SCAN of an oxide of Bi is typically within about 10% of the measured edge of absorption."], "on_the_method": {"known_error": "This sort of defect wasn't checked systematically, but donors' levels deeper than 0.1 eV were 0.3 eV from measured ones on average, and anion vacancies' 0.5 eV."}}, "run_times": {"this_property": ["Our DFT code, r²SCAN single point (18 atoms, 48 k-points): 13 s on 4 vCPUs (AMD EPYC).", "Our DFT code, HSE06 single point (18 atoms, 48 k-points): 42 s on 16 vCPUs (AMD EPYC).", "Our DFT code, r²SCAN single point with band energies (18 atoms, 75 k-points, bands at 4 k-points): 10 s on 4 vCPUs (AMD EPYC).", "Our DFT code, r²SCAN DFPT Γ-point phonons, permittivity and Born charges with their ground state (18 atoms, 48 k-points, further k-points of its own for the field's response): 47 s on 16 vCPUs (AMD EPYC).", "pydefect, finite-size charge corrections, 18 runs: 2 to 3 s each on 4 vCPUs, summing to 41 s.", "Its runs, timed or not, include those on the perfect crystal, and the semilocal search for the defect's structures."]}}